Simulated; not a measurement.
{"formula": "HgSnSe", "space_group": "R3m", "property": "effective masses", "method": {"name": "r²SCAN+rVV10 without spin–orbit coupling or phonons, as the bare bands' conductivity masses, averaged over each edge's carriers at 300 K", "program": "The DFT code and BoltzTraP2 26.3.1", "known_error": "In our tests against HSE06 with spin–orbit coupling, r²SCAN's mean masses were 8% off for the electrons of 12 semiconductors and 13% off for the holes of nine, which were mostly too light."}, "notes": ["A carrier's mass is the harmonic mean over directions.", "The distance to the next band is the least at one k-point, among the states within 0.1 eV of the edge.", "Spin–orbit coupling on its heavy atoms can change the masses markedly.", "Coordinates of k are in the reciprocal axes of the conventional cell.", "The remaining notes are on the crystal's structure and ground state.", "The gap in r²SCAN+rVV10 is typically 20 to 30% too narrow, by our tests."], "structure": {"cell": {"a": 3.761, "c": 25.84}, "sites": [["Hg", "3a", 0, 0, 0], ["Sn", "3a", 0, 0, 0.1428], ["Se", "3a", 0, 0, 0.8714]], "relaxed_in": "r²SCAN+rVV10", "starting_structure": "a calculated one from the Alexandria database"}, "values": {"electron_mass_mₑ": 0.49, "electron_masses_by_direction_mₑ": {"in the ab plane": 0.5, "along c": 0.47}, "electron_density_of_states_mass_mₑ": 1.1, "effective_density_of_conduction_states_at_300_K_per_cm3": 3e+19, "conduction_bottom_at": "zone-boundary point k = (0, 0.5, 1)", "distance_to_the_next_conduction_band_eV": 1.01, "hole_mass_mₑ": 0.77, "hole_masses_by_direction_mₑ": {"in the ab plane": 0.99, "along c": 0.52}, "hole_density_of_states_mass_mₑ": 5.0, "effective_density_of_valence_states_at_300_K_per_cm3": 2.8e+20, "valence_top_at": "near k = (0.34, 0.31, 0.5)", "distance_to_the_next_valence_band_eV": 0.83}, "ground_state": {"method": "r²SCAN+rVV10", "program": "dft", "energy_above_hull_meV_per_atom": 193, "magnetic_order": "none"}, "notes_on_the_results": {"notes": ["The remaining notes are on the crystal's structure and ground state.", "Another structure of this formula, one from Alexandria in space group Cmme, lies 150 meV per atom below the crystal."]}, "run_times": {"this_property": ["r²SCAN+rVV10 single point with band energies, 7 runs (3 atoms, 100 k-points): from 6 s (bands at 1 k-point) to 22 s (bands at 320 k-points) on 4 vCPUs (AMD EPYC), summing to 94 s.", "BoltzTraP2, band interpolation and Boltzmann transport (3 atoms, 2 bands, 674 irreducible k-points): 38 s on 4 vCPUs (Intel Xeon).", "Together these used 8.8 vCPU-minutes."]}}